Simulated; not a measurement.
{"formula": "La2RhGe3", "space_group": "Pmm2", "property": "electric field gradients and quadrupole couplings", "method": {"name": "r²SCAN", "program": "dft", "known_error": "In our tests on 74 crystals, 83 quadrupole couplings of various elements lay typically 10% from the measured ones, and within 25% four times in five, though small ones can be far off."}, "notes": ["The gradients are for atoms at rest. Vzz is the tensor's principal value of largest size. A coupling is the size of eQVzz/h, for the isotope's tabulated quadrupole moment Q (Stone, IAEA, INDC(NDS)-0833, 2021). A site's number counts its element's sites in the structure's order."], "caution": "Some of these results are doubtful; see the notes after them.", "values": {"sites": {"La1": {"Vzz_1e21_V_per_m2": 2.65, "asymmetry": 0.37, "Vzz_axis": "along b", "isotope": "139La", "quadrupole_coupling_size_MHz": 13.2, "highest_NQR_line_MHz": 2.79}, "La2": {"Vzz_1e21_V_per_m2": -3.18, "asymmetry": 0.65, "Vzz_axis": "along a", "isotope": "139La", "quadrupole_coupling_size_MHz": 15.8, "highest_NQR_line_MHz": 3.24}, "Rh": {"Vzz_1e21_V_per_m2": 11.7, "asymmetry": 0.14}, "Ge1": {"Vzz_1e21_V_per_m2": 10.7, "asymmetry": 0.1, "isotope": "73Ge", "quadrupole_coupling_size_MHz": 50.6, "highest_NQR_line_MHz": 8.43}, "Ge2": {"Vzz_1e21_V_per_m2": 10.2, "asymmetry": 0.76, "isotope": "73Ge", "quadrupole_coupling_size_MHz": 48.4, "highest_NQR_line_MHz": 7.68}, "Ge3": {"Vzz_1e21_V_per_m2": 8.36, "asymmetry": 0.83, "isotope": "73Ge", "quadrupole_coupling_size_MHz": 39.6, "highest_NQR_line_MHz": 6.22}}}, "structure": {"cell": {"a": 4.303, "b": 4.337, "c": 7.404}, "sites": [["La", "1a", 0, 0, 0], ["La", "1b", 0, 0.5, 0.4845], ["Rh", "1c", 0.5, 0, 0.318], ["Ge", "1c", 0.5, 0, 0.6468], ["Ge", "1d", 0.5, 0.5, 0.164], ["Ge", "1d", 0.5, 0.5, 0.8263]], "relaxed_in": "r²SCAN", "starting_structure": "a guess, made by putting other elements into another crystal's structure, and relaxing or resizing it with learned potentials"}, "ground_state": {"method": "r²SCAN", "program": "dft", "energy_above_hull_meV_per_atom": 48, "magnetic_order": "none"}, "notes_on_the_results": {"notes": ["At Rh, Ge1, Ge2 and Ge3, a coarser mesh of k-points may change the gradient by up to a quarter, or by 0.04 × 10²¹ V/m² where it is small.", "Where the asymmetry is near 1, Vzz's sign and axis say little.", "The remaining notes are on the crystal's structure and ground state.", "The crystal lies 48 meV per atom above another structure of this formula, one built by analogy with a form of La₂RhSi₃, in space group P6/mmm."]}, "run_times": {"this_property": ["r²SCAN single point with electric field gradients (6 atoms, 2,912 k-points): 28 s on 16 vCPUs (AMD EPYC).", "r²SCAN single point with electric field gradients (6 atoms, 1,320 k-points): 76 s on 4 vCPUs (Intel Xeon).", "Together these used 13 vCPU-minutes."]}}